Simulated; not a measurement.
{"formula": "Li4PN3", "space_group": "Cc", "property": "refractive index and optical absorption", "method": {"name": "r²SCAN by independent particles, moved to HSE06's gap, without excitons, local fields, phonons or spin–orbit coupling", "program": "dft", "known_error": "In our tests on 54 crystals with direct gaps over 1.2 eV, it missed the refractive index measured below the gap by 3% on average, while Abbe numbers were about a quarter too high, and absorption near the edge was often only half the measured."}, "notes": ["Local fields, which are strong in a molecule or a molecular ion, would lower the index most along its bonds, and can halve the birefringence.", "The onsets share the error of HSE06's gap. In our tests on 150 semiconductors to which it gave 1 to 4 eV, HSE06 missed the measured gap by 0.3 eV on average, and was up to about 1 eV too narrow in ionic ones.", "The remaining notes are on the crystal's structure and ground state.", "The gap in r²SCAN is typically 20 to 30% too narrow, by our tests."], "values": {"refractive_index_at_long_wavelengths": 1.94, "electronic_permittivity": 3.78, "refractive_index_at_589_nm": 1.99, "refractive_index_at_589_nm_by_polarisation": {"at 6° from c": 1.9, "along b": 2.02, "nearly perpendicular to the bc plane": 2.06}, "birefringence_at_long_wavelengths": 0.148, "birefringence_at_589_nm": 0.161, "abbe_number": 26, "onset_of_direct_absorption_at_1_per_μm_eV": 4.21, "onset_above_band_gap_eV": 0.73, "onset_of_direct_absorption_at_10_per_μm_eV": 5.07, "direct_absorption_at_589_nm_per_μm": 0, "efficiency_of_an_ideal_solar_cell_0.5_μm_thick_by_direct_absorption_percent": 0.0}, "structure": {"cell": {"a": 9.819, "b": 5.009, "c": 7.061, "beta": 111.47}, "sites": [["Li", "4a", 0, 0.1501, 0], ["Li", "4a", 0.075, 0.3484, 0.6811], ["Li", "4a", 0.2772, 0.3147, 0.0326], ["Li", "4a", 0.4092, 0.2463, 0.7819], ["P", "4a", 0.244, 0.1572, 0.3741], ["N", "4a", 0.091, 0.0138, 0.3145], ["N", "4a", 0.262, 0.4469, 0.297], ["N", "4a", 0.3884, 0.0113, 0.516]], "relaxed_in": "r²SCAN", "starting_structure": "a calculated one from the Alexandria database"}, "ground_state": {"method": "r²SCAN", "program": "dft", "energy_above_hull_meV_per_atom": 46, "magnetic_order": "none"}, "notes_on_the_results": {"notes": ["Every transition is moved up by 0.88 eV, which makes the least direct gap 4.06 eV, as in HSE06. The band gap in HSE06 is 3.47 eV, and without phonons nothing is absorbed between the two.", "The transition across r²SCAN's least direct gap, at Γ, is weak: its Kane energy 2|p|²/m is 0.08 eV, as a mean over polarisations. The first transition at that point whose mean Kane energy is 1 eV or more lies 0.81 eV higher.", "Some polarisation reaches 1 per μm at 4.11 eV, and at 4.29 eV all of them do, a spread of 0.18 eV. The first polarisation lies along b and the last at 6° from c, 90° apart.", "Up to 11 eV, the mean ε₂, smoothed by 0.1 eV, has peaks of 7.0 at 6.5 eV and 3.6 at 8.4 eV."]}, "run_times": {"this_property": ["HSE06 single point with band energies (16 atoms, 60 k-points, bands at 4 k-points): 15 s on 16 vCPUs (AMD EPYC).", "r²SCAN single point with independent-particle optics (16 atoms, 108 k-points, 72 bands, k·p interpolation between the k-points): 24 s on 4 vCPUs (AMD EPYC).", "r²SCAN single point with independent-particle optics (16 atoms, 108 k-points, 1 k-point for the optics, 24 empty bands): 11 s on 4 vCPUs (AMD EPYC).", "Together these used 6.3 vCPU-minutes."]}}